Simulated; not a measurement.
{"property": "adsorption energy", "adsorbate": "MoOCl4", "adsorbate_name": "tetrachlorooxomolybdenum", "adsorbate_formula": "Cl4MoO", "surface": "bare anatase TiO₂(101)", "series": ["Adsorption of compounds of Mo on bare anatase TiO₂(101), changing the ligands", "Adsorption of MoOCl4 on bare oxides, changing the oxide"], "definition": "The energy of the slab with one adsorbate, less those of the relaxed clean slab and the free adsorbate, so that a negative one means binding. It has no zero-point, thermal or spin–orbit term.", "method": "Plane-wave PAW DFT, with a dipole correction and Gaussian smearing of 0.01 eV, extrapolated to none. r²SCAN+rVV10 relaxed the slabs at a cutoff of 570 eV with the Γ point. rev-vdW-DF2, RPBE-D3, HSE06-D3 and ωB97M-V are self-consistent single points on those structures, at 510 eV (570 for ωB97M-V). D3 is the dftd3 library's, with zero damping for RPBE and Becke–Johnson damping for HSE06. The free adsorbate is in a box, at Γ. The DFT code's cutoffs are the middle of a smooth edge, and its single points have its search for lower electronic states. The slab's runs have no spin, and that with the adsorbate was tested for a magnetic state.", "slab": "The slab was cut from the bulk crystal, with 4 corrugated layers, of which the lowest is held. Its back is bare and relaxed. Its cell has 96 O and 48 Ti, and one adsorbate on one side, which is 0.86 per nm².", "search": "The learned potential PET-MAD with D3 and another learned potential proposed poses from 208 starts and 48 further moves. DFT took a few steps in 12 trials, and went on to relax 5. The search was for the whole molecule, and didn't look for its reactions, whose products may lie much lower. Starts were put in contact, so a barrier may lie between the gas and a structure here.", "known_errors": "Against 25 measured energies of small molecules on bare MgO, TiO₂ and ZnO, r²SCAN+rVV10 passed our check. It missed them by 0.12 eV on average (20% of their mean), always binding too strongly, and changes between like cases by 0.08 eV (23%). The other methods' errors in the energies were 9% in rev-vdW-DF2, 17% in RPBE-D3, 24% in HSE06-D3 and 19% in ωB97M-V. None of those adsorbates had Cl or Mo, so this case counts as unchecked. In 76 adsorptions of molecules on silicon and, less often, its oxide and nitride, mostly weak ones, the mean differences from our values corrected to CCSD(T) were 8% (0.05 eV) for r²SCAN+rVV10, 10% for rev-vdW-DF2, 12% for ωB97M-V, 15% for RPBE-D3 and 17% for HSE06-D3. In 70 random cases, two searches that were at least as thorough as this one differed by over 0.05 eV in five (by up to 1.2 eV, or about 50%), and in a sixth only one of them found a minimum with the molecule whole. So a lower structure is missed in a few per cent or more. In 25 cases, 1.3 to 2 times the area moved the energy by 0.02 eV on average (1%), and 0.19 at most. In 27 cases on nine crystalline faces, a slab half as thick again moved it by 0.01 eV on average (1%) and 0.08 at most, but on rutile TiO₂(110) the thickness moved it by up to 0.3 eV (12%).", "doubts": ["Some of these results are doubtful; see the notes after them."], "adsorption_energy_eV": {"r²SCAN+rVV10": -1.63, "rev-vdW-DF2": -1.28, "RPBE-D3": -1.45, "HSE06-D3": -1.86, "ωB97M-V": -1.68}, "agreement": "The 5 functionals agree on the sign. They span 0.58 eV, or 36% of r²SCAN+rVV10's value.", "lower_product_from_another_start": {"about": "So in r²SCAN+rVV10 the whole adsorbate is at best metastable. The barrier to this wasn't calculated and may be high, and other products may lie lower.", "binding": "It is split into Cl3MoO (bonded to the surface's O and Ti) and Cl (bonded to the surface's Ti). Within the adsorbate 1 Mo–Cl bond opened. Within the slab 1 Ti–O bond opened.", "energy_from_the_same_zero_eV": {"r²SCAN+rVV10": -1.72, "rev-vdW-DF2": -1.33, "RPBE-D3": -1.53, "HSE06-D3": -1.98, "ωB97M-V": -1.75}}, "in_r²SCAN+rVV10": {"geometry": {"about": "A bond here is a distance within 0.4 Å of the sum of two covalent radii, or 0.3 Å with H.", "binding": "Its Mo is bonded to 1 O of the surface; 2 of its Cl are each bonded to 1 Ti of the surface.", "bonds_to_the_surface": {"adsorbate Mo (which had bonds to 4 Cl and 1 O) to surface O (which had bonds to 2 Ti)": {"ang": [1.9], "bond_index_ICOBI": [0.86]}, "adsorbate Cl (which had bonds to 1 Mo) to surface Ti (which had bonds to 5 O)": {"ang": [2.39, 2.65], "bond_index_ICOBI": [0.61, 0.26]}}, "height_of_its_lowest_Cl_over_the_outermost_O_ang": 1.51, "its_most_changed_bonds_free_and_adsorbed_ang": {"Mo–Cl": [[2.289, 2.861], [2.289, 2.431], [2.289, 2.279], [2.289, 2.285]], "Mo–O": [[1.651, 1.658]]}, "largest_move_in_the_slab_but_for_H_ang": {"Ti": 0.3}, "shortest_distance_to_its_periodic_images_ang": 6.93}, "parts_of_the_energy_eV": {"straining_the_slab": 2.19, "straining_the_adsorbate": 2.65, "joining_the_two_in_those_shapes": -6.47}, "rVV10's_term_within_the_whole_eV": -0.56, "bader_charges_e": {"net_on_the_adsorbate's_atoms": -0.18, "at_its_closest_bonds_before_and_after": {"adsorbate Mo (which had bonds to 4 Cl and 1 O)": [2.39, 2.52], "surface O (which had bonds to 2 Ti)": [-1.04, -1.15], "adsorbate Cl (which had bonds to 1 Mo)": [-0.44, -0.64], "surface Ti (which had bonds to 5 O)": [2.29, 2.32]}}, "dipole_of_the_free_adsorbate_debye": 0.21, "shift_of_the_vacuum_level_on_adsorption_eV": 0.52, "vibrations": {"about": "Harmonic and unscaled. The slab is fixed but for atoms bonded to the adsorbate (unless 6.5 or more times as heavy as their partner), so some modes are partly the slab's. The zero-point change is with all of it fixed. The adsorbed list has only modes with over 12% of their kinetic energy on the adsorbate, so it may lack the Mo–O stretching against the surface, in which mostly the slab's lighter atom moves. Modes against the surface are rough, and those under 100 cm⁻¹ aren't listed.", "free_per_cm": [1054, 408, 406, 394, 307, 260, 259, 224, 175, 158, 157], "adsorbed_per_cm": [1029, 403, 394, 382, 376, 332, 325, 306, 281, 259, 248, 224, 196, 167, 163, 136, 124, 114], "change_of_zero_point_energy_on_adsorption_eV": 0.03}, "other_relaxed_structures": [{"binding": "Its Mo is bonded to 1 O of the surface; 3 of its Cl are each bonded to 1 Ti of the surface.", "closest_bonds": ["adsorbate Mo (which had bonds to 4 Cl and 1 O) to surface O (which had bonds to 2 Ti), 1.86 Å", "adsorbate Cl (which had bonds to 1 Mo) to surface Ti (which had bonds to 5 O), 2.47 Å"], "energy_from_the_same_zero_eV": -1.55}], "structure": {"about": "In Å, from the slab's nearest atom, with z along the outward normal.", "cell_ang": [[11.325, 0.0, 0.0], [0.0, 10.247, 0.0], [0.0, 0.0, 34.0]], "adsorbate": ["Mo -0.18 0.22 1.88", "O -1.38 -0.89 2.16", "Cl -1.65 2.11 1.47", "Cl 1.76 2.27 1.44", "Cl -0.02 1.12 3.97", "Cl 1.64 -1.10 2.26"], "nearest_atoms_of_the_slab": ["O 0.00 0.00 0.00", "Ti 1.97 3.35 -0.68", "Ti -1.85 3.37 -0.85", "O 0.06 2.94 -0.95", "O 3.86 2.89 -0.77", "O -1.83 1.44 -1.58", "O -3.73 2.88 -0.75", "O 1.95 1.43 -1.57", "O 1.94 5.05 -0.02", "O -1.81 -2.21 -0.72", "O 1.93 -2.19 -0.75", "O -1.81 5.01 -0.05", "O -3.71 -0.11 -0.10", "O 3.85 -0.11 -0.11", "Ti 0.06 -1.80 -1.02", "Ti 0.08 1.19 -1.72", "Ti -3.71 1.04 -1.53", "Ti 3.84 1.06 -1.54"]}}, "orbital_levels_from_the_vacuum_eV": {"about": "A thin slab's edges differ from a thick crystal's, and may be those of either face. An empty level within 1.2 eV of the vacuum is left out.", "r²SCAN+rVV10": {"clean_slab_over_the_whole_zone": {"highest_filled": -7.73, "lowest_empty": -4.96}, "free_adsorbate": {"highest_filled": -7.88, "lowest_empty": -6.22}, "clean_slab_on_the_mesh": {"highest_filled": -7.85, "lowest_empty": -4.96}, "with_the_adsorbate_on_the_mesh": {"highest_filled": -7.95, "lowest_empty": -6.22, "shares_of_those_on_the_adsorbate": [0.85, 0.83]}}, "HSE06": {"clean_slab_over_the_whole_zone": {"highest_filled": -8.46, "lowest_empty": -4.55}, "free_adsorbate": {"highest_filled": -8.49, "lowest_empty": -6.0}, "clean_slab_on_the_mesh": {"highest_filled": -8.58, "lowest_empty": -4.55}, "with_the_adsorbate_on_the_mesh": {"highest_filled": -8.57, "lowest_empty": -5.99, "shares_of_those_on_the_adsorbate": [0.86, 0.84]}}}, "notes_on_the_results": {"doubts": ["It counts as whole, but has 1 Mo–Cl bond stretched by over 18%, and so has gone part of the way to a reaction."]}, "runs_below": "They are those on the slab with its adsorbate, and any that ran out of memory. The references' had like inputs, and are left out with their warnings. The first steps were stopped after six on purpose, which the DFT code can call a failure.", "run_times": ["relaxations with a learned potential, and not DFT (150 atoms): 14 s on one shared H100.", "search for poses with the learned potential PET-MAD-S 1.6.0 and D3 (150 atoms): 1,348 s on 16 vCPUs (AMD EPYC).", "r²SCAN+rVV10 first steps from several poses in the DFT code, 4 runs (150 atoms): 201 to 799 s each on 8 vCPUs (AMD EPYC, Intel Xeon).", "r²SCAN+rVV10 relaxation, 4 runs (150 atoms): 60 to 296 s each on 8 vCPUs (AMD EPYC, Intel Xeon).", "r²SCAN+rVV10 forces at displaced structures, for vibrations, in the DFT code (150 atoms): 1,853 s on 8 vCPUs (AMD EPYC).", "r²SCAN+rVV10 single point, 3 runs (150 atoms): 239 to 505 s each on 8 vCPUs (AMD EPYC).", "rev-vdW-DF2 and RPBE single points, 2 runs (150 atoms): 76 to 100 s each on 8 vCPUs (Intel Xeon).", "HSE06 single point, 2 runs (150 atoms): 698 to 1,239 s each on 8 vCPUs (AMD EPYC, Intel Xeon).", "run in the DFT code that needed more memory, 2 runs: 1,050 to 1,117 s each on 8 vCPUs (AMD EPYC, Intel Xeon).", "ωB97M-V single point, 2 runs (150 atoms): 1,694 to 2,134 s each on 16 vCPUs (Intel Xeon)."]}